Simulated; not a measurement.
{"formula": "TaFeNiAl", "space_group": "F-43m", "property": "relaxed structure and formation energy", "method": {"name": "r²SCAN", "program": "dft", "known_error": "On magnetic metals in our tests, it missed measured formation enthalpies by 0.08 eV per atom and volumes by 2% on average. Its competing phases and elements may have used any of our builds. Put on one zero, their energies agreed within 0.13 meV per atom in nine of ten, but about one magnetic run in fifty ended in another state."}, "notes": ["A learned potential took the relaxation's first steps, and DFT finished it. No distortion of lower symmetry was looked for, except any that an order of spins or orbitals brings, so the crystal may be unstable against one.", "The values with spin–orbit coupling rest on a further run, with no atom moved and the spins started along c. All the others leave it out.", "The hull is built from a list of measured and predicted phases of these elements, in the same method. Most of those were relaxed by a learned potential and then loosely by DFT, which in a few left the potential's cell as it was.", "In our tests the cohesive energies of 22 transition metals missed by 0.4 eV per atom on average, and a compound carries its elements' errors in proportion.", "The states at the Fermi level are averaged over about 0.1 eV.", "Our list of phases has no other structure of this formula, so none was compared.", "r²SCAN puts the magnetic metals Cr, Fe and Co too low in energy beside many of their compounds, so one that has been made can seem unstable, most of all where that element is among its competing phases. In our tests, the formation energies of CoSb, Co₂P, Zr₂Co, HfCo₂, FeGe, FeSi and Cr₃Si lay about 0.1 to 0.2 eV per atom above measured ones, but those of Pt's alloys with Cr or Fe (CrPt₃, FePt, FePt₃ and Fe₃Pt) lay about as far below.", "r²SCAN can give a metal moments that are too large, or that the real one lacks, and can choose the wrong order."], "values": {"formation_energy_eV_per_atom": -0.367, "energy_above_hull_meV_per_atom": 28, "cohesive_energy_eV_per_atom": 5.58, "band_gap_eV": 0.0, "states_at_fermi_level_per_eV_per_atom": 0.2, "unenhanced_sommerfeld_coefficient_mJ_per_K2_per_mol_of_atoms": 0.47, "density_g_per_cm3": 10.17, "volume_Å3_per_atom": 13.16, "magnetic_order": "ferromagnetic", "kind_of_order_is_decided_in_this_method": true, "net_moment_μB_per_formula_unit": 2.0, "formation_energy_with_spin_orbit_eV_per_atom": -0.368, "band_gap_with_spin_orbit_eV": 0.0, "states_at_fermi_level_with_spin_orbit_per_eV_per_atom": 0.21, "dimensions_of_bonding": 3, "is_polar": false, "nearest_neighbours_Å": {"Fe–Al": 2.58, "Ta–Fe": 2.58, "Ta–Ni": 2.58}, "neighbours": {"Ta": "4 Fe at 2.58 Å, 4 Ni at 2.58 Å and 6 Al at 2.97 Å", "Fe": "4 Al at 2.58 Å, 4 Ta at 2.58 Å and 6 Ni at 2.97 Å", "Ni": "4 Ta at 2.58 Å, 4 Al at 2.58 Å and 6 Fe at 2.97 Å", "Al": "4 Fe at 2.58 Å, 4 Ni at 2.58 Å and 6 Ta at 2.97 Å"}, "lowest_mixture_of_other_formulas": [{"formula": "Ta2Fe3Al", "space_group": "P6_3/mmc", "share_of_atoms": 0.5, "formation_energy_eV_per_atom": -0.24, "structure_is_from": "our own calculations"}, {"formula": "Ni2TaAl", "space_group": "P6_3/mmc", "share_of_atoms": 0.333, "formation_energy_eV_per_atom": -0.488, "structure_is_from": "Alexandria"}, {"formula": "NiAl", "space_group": "Pm-3m", "share_of_atoms": 0.167, "formation_energy_eV_per_atom": -0.676, "structure_is_from": "the Materials Project"}], "energy_above_that_mixture_meV_per_atom": 28}, "structure": {"cell": {"a": 5.949}, "sites": [["Ta", "4a", 0, 0, 0], ["Fe", "4c", 0.25, 0.25, 0.25], ["Ni", "4d", 0.75, 0.75, 0.75], ["Al", "4b", 0.5, 0.5, 0.5]], "relaxed_in": "r²SCAN", "before_relaxation": {"source": "a calculated one from the Open Quantum Materials Database", "space_group": "F-43m", "cell": {"a": 5.977}, "sites": [["Ta", "4a", 0, 0, 0], ["Fe", "4c", 0.25, 0.25, 0.25], ["Ni", "4d", 0.75, 0.75, 0.75], ["Al", "4b", 0.5, 0.5, 0.5]]}}, "notes_on_the_results": {"notes": ["The formation energy is relative to bcc Ta, ferromagnetic bcc Fe, ferromagnetic fcc Ni and fcc Al.", "It has no gap, as the valence and conduction bands overlap, by at least 0.55 eV.", "With spin–orbit coupling it has no gap, as the valence and conduction bands, of both spins together, overlap by at least 0.58 eV. Without it there is none, as they overlap by at least 0.55 eV. The two overlaps come from different k-points, so a change in them needn't all be the coupling's."]}, "run_times": {"relaxation_and_ground_state": ["The learned potential PET-OMat, first guess at the structure, which DFT may not use (4 atoms): 10 s on 4 vCPUs (AMD EPYC).", "r²SCAN single point, 14 runs: from 4 s (4 atoms, 1,024 k-points, light settings) to 28 s (8 atoms, 512 k-points, spin-polarised, light settings) on 4 vCPUs (Intel Xeon), summing to 3.4 min.", "r²SCAN single point (8 atoms, 2,048 k-points, spin-polarised): 32 s on 16 vCPUs (Intel Xeon).", "r²SCAN relaxation (4 atoms, 9×9×9 k-mesh, spin-polarised, 5 steps): 16 s on 4 vCPUs (Intel Xeon).", "r²SCAN relaxation, 2 runs (spin-polarised): 7 s (4 atoms, 16×16×16 k-mesh, 4 steps) and 24 s (8 atoms, 392 k-points, 5 steps) on 16 vCPUs.", "r²SCAN single point with band energies, 3 runs (4 atoms, 16×16×16 k-mesh, spin-polarised): from 18 s (bands at 9 k-points) to 20 s (bands at 10 k-points) on 4 vCPUs (Intel Xeon), summing to 57 s.", "r²SCAN single point with band energies (4 atoms, 16×16×16 k-mesh, bands at 415 k-points, spin-polarised): 14 s on 16 vCPUs (Intel Xeon).", "r²SCAN single point with density of states (4 atoms, 14×14×14 k-mesh, spin-polarised): 22 s on 4 vCPUs (Intel Xeon).", "r²SCAN+SOC single point with density of states (4 atoms, 14×14×14 k-mesh): 32 s on 16 vCPUs (Intel Xeon).", "r²SCAN+SOC single point with band energies (4 atoms, 14×14×14 k-mesh, bands at 14 k-points): 78 s on 4 vCPUs (Intel Xeon).", "Together these used 55 vCPU-minutes."]}}